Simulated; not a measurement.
{"formula": "FeCo6", "space_group": "R-3m", "property": "magnetic ground state among collinear orders", "method": {"name": "r²SCAN", "program": "dft", "known_error": "On metals of V to Ni other than oxides and halides in our tests, it told rightly whether a magnet has a net moment or is an antiferromagnet in 82 of 96, made strong magnets' net moments 14% too large on average, and gave moments to 13 of 22 that have no magnetic order. Its competing phases and elements may have used any of our builds. Put on one zero, their energies agreed within 0.13 meV per atom in nine of ten, but about one magnetic run in fifty ended in another state."}, "notes": ["The moments are spins alone, and a site's is that within a sphere whose radius is about 0.4 of its atom's shortest bond.", "A label such as Co1 counts that element's sites, in the structure's order.", "Moments that are too large can reverse the polarisation's sign, as they do in iron.", "r²SCAN puts the magnetic metals Cr, Fe and Co too low in energy beside many of their compounds, so one that has been made can seem unstable, most of all where that element is among its competing phases.", "In our tests r²SCAN made most magnetic metals' net moments too large, a few by over half. A weak moment can be several times too large, and even a large one may not be real."], "caution": "Some of these results are doubtful; see the notes after them.", "values": {"magnetic_order": "ferromagnetic", "kind_of_order_is_decided_in_this_method": true, "net_moment_μB_per_formula_unit": 14.37, "magnetisation_T": 2.16, "site_moments_μB": {"Fe": 2.96, "Co1": 2.04, "Co2": 2.0, "Co3": 2.08}, "spin_polarisation_at_fermi_level_percent": -73, "list_of_orders": [{"order": "parallel spins", "energy_meV_per_magnetic_atom": 0}, {"order": "spins opposed in all of the Co3–Co3 pairs at 2.40 Å, none of the Co1–Co3 pairs at 2.43 Å, none of the Co1–Fe pairs at 2.43 Å and all of the Co1–Co1 pairs at 2.43 Å", "energy_meV_per_magnetic_atom": 142}, {"order": "spins opposed in none of the Co3–Co3 pairs at 2.40 Å, 1/3 of the Co1–Co3 pairs at 2.43 Å, none of the Co1–Fe pairs at 2.43 Å and 1/3 of the Co1–Co1 pairs at 2.43 Å", "energy_meV_per_magnetic_atom": 206}, {"order": "Co opposed to Fe (spins opposed in none of the Co3–Co3 pairs at 2.40 Å, none of the Co1–Co3 pairs at 2.43 Å, all of the Co1–Fe pairs at 2.43 Å and none of the Co1–Co1 pairs at 2.43 Å) (1.2 μB on Fe)", "energy_meV_per_magnetic_atom": 247}]}, "structure": {"cell": {"a": 3.974, "c": 17.028}, "sites": [["Fe", "3a", 0, 0, 0], ["Co", "6c", 0, 0, 0.1428], ["Co", "6c", 0, 0, 0.286], ["Co", "6c", 0, 0, 0.4296]], "relaxed_in": "r²SCAN", "starting_structure": "a calculated one from the Alexandria database"}, "ground_state": {"method": "r²SCAN", "program": "dft", "energy_above_hull_meV_per_atom": 10}, "notes_on_the_results": {"notes": ["By their coarse meshes of k-points, the list's energies can be several meV off.", "The polarisation is averaged over about 0.1 eV, and is negative since it favours the minority spin.", "This is the lowest state found from 35 collinear starts. The list's distances and energies, per Fe or Co atom, are from rougher runs with fewer k-points, on the structure relaxed from parallel spins. With the two compared states relaxed and with the full k-points, the best other state lies 126 meV per Fe or Co atom higher. The list leaves out further states, from +254 up."]}}